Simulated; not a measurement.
{"formula": "ZnRuSbO6", "space_group": "P4_2nm", "property": "refractive index and optical absorption", "method": {"name": "r²SCAN by independent particles, moved to HSE06's gap, without excitons, local fields, phonons or spin–orbit coupling", "program": "dft", "known_error": "We have no test on magnets, and in our tests on 54 other crystals with direct gaps over 1.2 eV, it missed the refractive index measured below the gap by 3% on average."}, "notes": ["Spin–orbit coupling, which is left out, may change the gap and this spectrum.", "The onsets share the error of HSE06's gap. In our one test on a magnet of a 4d or 5d metal HSE06's gap was about 2 eV wider than the measured one, and in 44 magnetic insulators of 3d metals it missed by 0.7 eV on average.", "The remaining notes are on the crystal's structure and ground state.", "The magnetic orders were compared without spin–orbit coupling, which is strong on Ru, and can change which is lowest.", "r²SCAN can choose the wrong magnetic order, or give one to a crystal that really has none."], "caution": "Some of these results are doubtful; see the notes after them.", "values": {"refractive_index_at_long_wavelengths": 2.5, "electronic_permittivity": 6.27, "refractive_index_at_589_nm": 2.86, "refractive_index_at_589_nm_by_polarisation": {"across c": 2.78, "along c": 3.02}, "birefringence_at_long_wavelengths": 0.201, "birefringence_at_589_nm": 0.24, "abbe_number": null, "onset_of_direct_absorption_at_1_per_μm_eV": 2.05, "onset_above_band_gap_eV": 0.2, "onset_of_direct_absorption_at_10_per_μm_eV": 2.56, "direct_absorption_at_589_nm_per_μm": 2.2, "efficiency_of_an_ideal_solar_cell_0.5_μm_thick_by_direct_absorption_percent": 19.2}, "structure": {"cell": {"a": 4.646, "c": 9.203}, "sites": [["Zn", "2a", 0, 0, 0], ["Ru", "2a", 0, 0, 0.3325], ["Sb", "2a", 0, 0, 0.6696], ["O", "4c", 0.1876, 0.1876, 0.4984], ["O", "4c", 0.1974, 0.1974, 0.176], ["O", "4c", 0.202, 0.202, 0.829]], "relaxed_in": "r²SCAN", "starting_structure": "a calculated one from the Alexandria database"}, "ground_state": {"method": "r²SCAN", "program": "dft", "energy_above_hull_meV_per_atom": 37, "magnetic_order": "antiferromagnetic"}, "notes_on_the_results": {"notes": ["Every transition is moved up by 1.30 eV, which makes the least direct gap 1.91 eV, as in HSE06. The band gap in HSE06 is 1.85 eV, and without phonons nothing is absorbed between the two.", "The transition across r²SCAN's least direct gap is forbidden or nearly so: its Kane energy 2|p|²/m is under 0.01 eV. The first transition at that point whose mean Kane energy is 1 eV or more lies 2.57 eV higher.", "Some polarisation reaches 1 per μm at 2.03 eV, and at 2.21 eV all of them do, a spread of 0.18 eV. By axis, it is first reached at 2.03 eV across c and 2.21 eV along c.", "Up to 9 eV, the mean ε₂, smoothed by 0.1 eV, has peaks of 5.4 at 3.1 eV, 7.0 at 4.2 eV and 5.0 at 7.4 eV.", "Light of 589 nm lies above the direct gap, so the index there is the real part of a complex one, which we haven't tested and which can change fast with the wavelength. The mean index rises by 0.5220 from 656 to 486 nm, for an Abbe number of 3.6, which doesn't count, since the crystal absorbs at or near those wavelengths.", "Sunlight (AM1.5G) offers 18.3 mA/cm² above the band gap of 1.85 eV, of which a film 500 nm thick on a mirror, with no reflection at its front, absorbs 13.5 by direct transitions. With only the radiative loss of a perfect absorber with that gap, a film's efficiency would be 19.2%. That is as uncertain as the absorption near the edge.", "The shift exceeds the gap that it corrects, so the strength of the absorption near the edge is uncertain. Where that absorption is strong, the index is uncertain too, even at long wavelengths. In a magnet one shift for all transitions is crude, and those within an ion's own shell, which colour many such crystals, are missing. If p, d or f levels of Sb form a band edge, spin–orbit coupling mixes them, which can brighten a weak or forbidden transition, though not one that parity forbids, and can shrink the spread between polarisations.", "HSE06 can hold up moments and open a false gap in a compound of a 4d or 5d metal that is really a metal, as many ruthenates and molybdates are.", "The remaining notes are on the crystal's structure and ground state.", "Without a U, the gap in r²SCAN of a compound with moments on an open d shell can be several times too narrow."]}, "run_times": {"this_property": ["HSE06 single point with band energies (36 atoms, 32 k-points, bands at 4 k-points, spin-polarised): 2.4 min on 32 vCPUs (AMD EPYC).", "r²SCAN single point with independent-particle optics, 2 runs (36 atoms, 256 k-points, spin-polarised): 2.6 min (1 k-point for the optics, 64 empty bands) and 27 min (113 empty bands, k·p interpolation between the k-points) on 16 vCPUs (AMD EPYC).", "Together these used 9.1 vCPU-hours."]}}